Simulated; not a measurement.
{"formula": "LiLuTeS", "space_group": "P3m1", "property": "refractive index and optical absorption", "method": {"name": "r²SCAN+rVV10 by independent particles, moved to HSE06's gap, without excitons, local fields, phonons or spin–orbit coupling", "program": "dft", "known_error": "In our tests on 54 crystals with direct gaps over 1.2 eV, it missed the refractive index measured below the gap by 3% on average, while Abbe numbers were about a quarter too high, and absorption near the edge was often only half the measured."}, "notes": ["If p, d or f levels of Te form a band edge, spin–orbit coupling mixes them, which can shrink the spread between polarisations.", "The onsets share the error of HSE06's gap. In our tests on 150 semiconductors to which it gave 1 to 4 eV, HSE06 missed the measured gap by 0.3 eV on average, and was up to about 1 eV too narrow in ionic ones.", "The remaining notes are on the crystal's structure and ground state.", "The gap in r²SCAN+rVV10 is typically 20 to 30% too narrow, by our tests.", "With spin–orbit coupling a gap in r²SCAN+rVV10 is usually too narrow, so it needn't be nearer the real one than the gap without."], "caution": "Some of these results are doubtful; see the notes after them.", "structure": {"cell": {"a": 4.114, "c": 6.872}, "sites": [["Li", "1a", 0, 0, 0], ["Lu", "1b", "1/3", "2/3", 0.4781], ["Te", "1c", "2/3", "1/3", 0.1997], ["S", "1a", 0, 0, 0.6548]], "relaxed_in": "r²SCAN+rVV10", "starting_structure": "a calculated one, made by putting other elements into a structure from the Materials Project or the Crystallography Open Database and relaxing it with the learned potential PET-OMat"}, "values": {"refractive_index_at_long_wavelengths": 2.42, "electronic_permittivity": 5.85, "refractive_index_at_589_nm": 2.58, "refractive_index_at_589_nm_by_polarisation": {"across c": 2.67, "along c": 2.4}, "birefringence_at_long_wavelengths": 0.189, "birefringence_at_589_nm": 0.265, "abbe_number": null, "onset_of_direct_absorption_at_1_per_μm_eV": 3.58, "onset_above_band_gap_eV": 1.13, "onset_of_direct_absorption_at_10_per_μm_eV": 3.61, "direct_absorption_at_589_nm_per_μm": 0, "efficiency_of_an_ideal_solar_cell_0.5_μm_thick_by_direct_absorption_percent": 0.6}, "ground_state": {"method": "r²SCAN+rVV10", "program": "dft", "energy_above_hull_meV_per_atom": 54, "magnetic_order": "none"}, "notes_on_the_results": {"notes": ["Every transition is moved up by 0.58 eV, which makes the least direct gap 3.58 eV, as in HSE06. The band gap in HSE06 is 2.45 eV, and without phonons nothing is absorbed between the two.", "The transition across r²SCAN+rVV10's least direct gap, at Γ, is allowed: its Kane energy 2|p|²/m is 2.80 eV, as a mean over polarisations (4.2 across c and 0.03 along c). Several states lie at each end, and the Kane energy is summed over those at one end.", "Some polarisation reaches 1 per μm at 3.58 eV, and at 3.71 eV all of them do, a spread of 0.13 eV. By axis, it is first reached at 3.58 eV across c and 3.71 eV along c.", "Up to 11 eV, the mean ε₂, smoothed by 0.1 eV, has peaks of 10 at 3.9 eV, 7.9 at 5.9 eV and 11 at 6.9 eV.", "The mean index rises by 0.1431 from 656 to 486 nm, for an Abbe number of 11.0, which doesn't count, since with phonons the crystal would absorb some of that light across its indirect gap.", "Sunlight (AM1.5G) offers 6.8 mA/cm² above the band gap of 2.45 eV, of which a film 500 nm thick on a mirror, with no reflection at its front, absorbs 0.3 by direct transitions. With only the radiative loss of a perfect absorber with that gap, a film's efficiency would be 0.6%. With so indirect a gap a real film also absorbs with a phonon's help, as silicon does, and could be far more efficient.", "Spin–orbit coupling, which is left out, narrows the least direct gap by 0.36 eV, and may move the onsets by as much. A solar cell's efficiency could be far from this one."]}, "run_times": {"this_property": ["HSE06 single point with band energies (4 atoms, 144 k-points, bands at 2 k-points): 24 s on 16 vCPUs (Intel Xeon).", "r²SCAN+rVV10 single point with independent-particle optics (4 atoms, 196 k-points, 50 bands, k·p interpolation between the k-points): 33 s on 4 vCPUs (Intel Xeon).", "r²SCAN+rVV10 single point with independent-particle optics (4 atoms, 196 k-points, 1 k-point for the optics, 14 empty bands): 24 s on 4 vCPUs (Intel Xeon).", "Together these used 10 vCPU-minutes."]}}